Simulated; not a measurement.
{"formula": "SrPt4Tl", "space_group": "F-43m", "property": "optical response and colour of a metal", "method": {"name": "r²SCAN", "program": "dft", "known_error": "In our tests on 21 metals, its reflectance near 633 nm missed the measured one by 4 percentage points in the median, but by 19 to 28 in copper, TiN and AuAl₂, and in an earlier test by 38 in VN."}, "notes": ["The spectrum is that of independent particles, without local fields or spin–orbit coupling. The free electrons' damping isn't calculated, but taken as 0.1 eV. The transitions between bands are smeared by 0.1 eV, and their lifetimes, which would smooth peaks and dips, are left out.", "A reflectance is a flat surface's at normal incidence, and the colour is that of its mirror reflection in daylight. They and ε are means over polarisations. The film is free-standing and has that mean ε, and the sunlight is AM1.5G. The sphere is far smaller than the wavelength, and a value for a range is a mean over photon energy. The dip is the lowest clear local minimum from 390 to 750 nm, and its place is only rough.", "The lowest plasmon is taken as the first energy at which ε₁ rises through zero with an ε₂ under 2, or under 5 if that zero is sharp. The strongest peak of energy loss can lie far higher. Over 8 eV ε₁ often grazes zero, so the plasmon can be many eV wide, and another zero could have counted. Its energy hasn't been tested against measurement."], "values": {"unscreened_plasma_energy_of_free_electrons_eV": 3.82, "lowest_plasmon_eV": 10.03, "interband_onset_eV": null, "reflectance_percent": {"450 nm": 57, "550 nm": 59, "633 nm": 58, "650 nm": 56}, "permittivity_at_633_nm": {"ε1": 8.9, "ε2": 33}, "dip_in_reflectance": {"wavelength_nm": 500, "reflectance_percent": 54}, "interband_ε2": {"0.5 eV": 44, "0.75 eV": 58, "1 eV": 25, "1.25 eV": 16, "1.5 eV": 21, "2 eV": 33, "3 eV": 22, "5 eV": 6.4}, "colour_CIELAB": {"L*": 81, "a*": 2, "b*": 1, "C*": 2}, "sunlight_absorbed_by_an_opaque_piece_percent": 43, "daylight_through_a_10_nm_film_percent": 16, "absorption_of_a_small_sphere_in_water_um2_per_um3": {"400 to 700 nm": 11, "700 to 1350 nm": 5.0}, "mean_interband_ε2_from_800_to_2500_nm": 33}, "structure": {"cell": {"a": 7.729}, "sites": [["Sr", "4a", 0, 0, 0], ["Pt", "16e", 0.6245, 0.6245, 0.6245], ["Tl", "4c", 0.25, 0.25, 0.25]], "relaxed_in": "r²SCAN", "starting_structure": "a calculated one from the Alexandria database"}, "ground_state": {"method": "r²SCAN", "program": "dft", "energy_above_hull_meV_per_atom": 0, "magnetic_order": "none"}, "notes_on_the_results": {"notes": ["The mean ε₁ first rises through zero at 0.50 eV, but with an ε₂ of 55 that is too damped to count as a plasmon. The lowest zero that is sharp, or has little loss, is the plasmon at 10.03 eV.", "Up to 8 eV, the mean ε₂ of the transitions between bands has local peaks of 59 at 0.8 eV and 33 at 2.0 eV. It is already over 1 at 0.3 eV, the lowest energy that is looked at, so no onset is given. A clear window, in which it stays under 1 just above the plasmon, is looked for only where the plasmon lies under 5 eV.", "Between 0.5 and 5 eV, a small sphere of it in water absorbs with its most prominent peak at 1.16 eV, where its cross-section for each volume is 7.4 μm² per μm³ and ε is −0.04 + 16i. By 5 eV that cross-section has risen further, to 76. The sphere's plasmon needs ε₁ near −3.5 and a small ε₂."]}, "run_times": {"this_property": ["r²SCAN single point with independent-particle optics (6 atoms, 8×8×8 k-mesh, 107 bands, k·p interpolation between the k-points): 22 s on 4 vCPUs (AMD EPYC)."]}}